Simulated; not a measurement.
{"material": "amorphous Hf₀.₇B₀.₃O₁.₅₉N₀.₁₈ on 4H-SiC", "family": "amorphous insulators on GaN and silicon carbide", "design": {"channel": "4H-SiC", "host": "Hf", "guest": "B", "share": 0.3, "nitrogen": 0.1}, "what": "one periodic stack of amorphous Hf₀.₇B₀.₃O₁.₅₉N₀.₁₈ and 4H-SiC(0001), with two interfaces", "formula": "Hf26B11C120H24N7O70Si120", "method": "Quenched from the melt with the learned potential PET-MAD, and partly relaxed in r²SCAN with the channel's inner planes held. The barriers use this stack's line-up, HSE06 edges for the channel, and dielectric-dependent PBE0 edges for the vibrating glass. The channel is two mirrored halves, whose backs are capped with hydrogen and face each other across a gap.", "check_against_measurements": {"summary": "Barriers for holes were compared with 18 photoemission values from three groups, mostly of simple oxides on GaN. A change of insulator within one group's values was 0.63 eV off, against 1.03 eV for predicting no change, but among the metal oxides alone it was hardly better than predicting no change. Barriers for electrons failed the same check (1.6 eV off, no better than no change), and oxynitrides, the interface's own dipole and the other properties are unchecked.", "properties": {"barrier for holes": {"bar": "missed, with an error in a change of 0.63 eV, where 0.5 was allowed and predicting no change gives 1.03", "least_change_taken_as_resolved": "0.65 eV"}}, "failed": {"barrier for electrons": "an error in a change of 1.63 eV, against a bar of 0.50 and 1.60 for predicting no change"}}, "known_limit": "Against 12 measured cases on GaN and SiC, ten of this method's conduction edges were within about 0.8 eV, as often high as low. MgO's was about 3 eV too low, and that of an oxide of Al and Ti 1.5 eV too high. So a change in the barrier for electrons between insulators was no better than predicting none.", "caveats": ["By our own rule, a cell is partly crystallised if its cations' strongest Bragg peak is over half a perfect crystal's. Glassy ones have 0.15 to 0.4 of it, and some lie between.", "The hybrid's gaps of these glasses can miss those of real films by about 2 eV either way. Silica's is 9.9 eV against a measured 8.9 (Afanas'ev and Stesmans, 2000), and MgO's barriers on GaN are 2.3 eV for holes and 0.1 for electrons, against a measured 1.2 and 2.8 (Supardan and colleagues, 2019)."], "against_photoemission": "This very pair wasn't compared. In the check's HfO₂ on 4H-SiC, the insulator's conduction edge over the channel's valence edge is 0.23 eV above one group's measured value, and the barrier for holes is 0.57 eV above one group's measured value. Nitrogen moves the valence edge, and this design may miss by another amount.", "quench_ps": 14.1, "partly_crystallised": false, "strongest_bragg_peak_of_the_cations": 0.25, "barriers_ev": {"electrons": 0.853, "holes": 1.717}, "r2scan_gap_at_one_k_point_ev": 2.997, "largest_force_left_ev_angstrom": 0.212, "structure_from_learned_potential": {"lattice_angstrom": [[9.228, 5.328, 0.0], [-9.228, 5.328, 0.0], [0.0, 0.0, 43.301]], "sites_fractional": [["Si", 0.9975, 0.4974, 0.6315], ["Si", 0.1676, 0.8315, 0.6309], ["Si", 0.0044, 0.0087, 0.6339], ["Si", 0.1707, 0.3376, 0.6323], ["Si", 0.3299, 0.6678, 0.6332], ["Si", 0.3339, 0.1649, 0.6336], ["Si", 0.4999, 0.4982, 0.6367], ["Si", 0.6673, 0.8363, 0.6332], ["Si", 0.5027, 0.0018, 0.6325], ["Si", 0.6636, 0.3419, 0.632], ["Si", 0.8449, 0.6754, 0.6334], ["Si", 0.8387, 0.1756, 0.6325], ["C", 0.1639, 0.6635, 0.6171], ["C", 0.3354, 0.9999, 0.6182], ["C", 0.1704, 0.1705, 0.6186], ["C", 0.3382, 0.5047, 0.6197], ["C", 0.4999, 0.8341, 0.6183], ["C", 0.4963, 0.3343, 0.6182], ["C", 0.6701, 0.6676, 0.6212], ["C", 0.8348, 0.0051, 0.6193], ["C", 0.6694, 0.1732, 0.6195], ["C", 0.8344, 0.5042, 0.6181], ["C", 0.0049, 0.8418, 0.6182], ["C", 0.0035, 0.3355, 0.6173], ["Si", 0.1661, 0.6656, 0.5742], ["Si", 0.3338, 0.0001, 0.5747], ["Si", 0.1676, 0.1672, 0.575], ["Si", 0.3349, 0.5009, 0.5754], ["Si", 0.4996, 0.8332, 0.5749], ["Si", 0.4987, 0.3337, 0.5749], ["Si", 0.6668, 0.6661, 0.5759], ["Si", 0.8336, 0.0011, 0.5751], ["Si", 0.6671, 0.1678, 0.575], ["Si", 0.8334, 0.501, 0.5746], ["Si", 0.0007, 0.8351, 0.5747], ["Si", 0.0007, 0.3336, 0.5742], ["C", 0.1667, 0.5, 0.5603], ["C", 0.3333, 0.8333, 0.5603], ["C", 0.1667, 1.0, 0.5603], ["C", 0.3333, 0.3333, 0.5603], ["C", 0.5, 0.6667, 0.5603], ["C", 0.5, 0.1667, 0.5603], ["C", 0.6667, 0.5, 0.5603], ["C", 0.8333, 0.8333, 0.5603], ["C", 0.6667, 1.0, 0.5603], ["C", 0.8333, 0.3333, 0.5603], ["C", 0.0, 0.6667, 0.5603], ["C", 0.0, 0.1667, 0.5603], ["Si", 0.1667, 0.5, 0.5166], ["Si", 0.3333, 0.8333, 0.5166], ["Si", 0.1667, 1.0, 0.5166], ["Si", 0.3333, 0.3333, 0.5166], ["Si", 0.5, 0.6667, 0.5166], ["Si", 0.5, 0.1667, 0.5166], ["Si", 0.6667, 0.5, 0.5166], ["Si", 0.8333, 0.8333, 0.5166], ["Si", 0.6667, 1.0, 0.5166], ["Si", 0.8333, 0.3333, 0.5166], ["Si", 0.0, 0.6667, 0.5166], ["Si", 0.0, 0.1667, 0.5166], ["C", 0.1667, 0.6667, 0.502], ["C", 0.3333, 0.0, 0.502], ["C", 0.1667, 0.1667, 0.502], ["C", 0.3333, 0.5, 0.502], ["C", 0.5, 0.8333, 0.502], ["C", 0.5, 0.3333, 0.502], ["C", 0.6667, 0.6667, 0.502], ["C", 0.8333, 0.0, 0.502], ["C", 0.6667, 0.1667, 0.502], ["C", 0.8333, 0.5, 0.502], ["C", 0.0, 0.8333, 0.502], ["C", 0.0, 0.3333, 0.502], ["Si", 0.1667, 0.6667, 0.4584], ["Si", 0.3333, 0.0, 0.4584], ["Si", 0.1667, 0.1667, 0.4584], ["Si", 0.3333, 0.5, 0.4584], ["Si", 0.5, 0.8333, 0.4584], ["Si", 0.5, 0.3333, 0.4584], ["Si", 0.6667, 0.6667, 0.4584], ["Si", 0.8333, 0.0, 0.4584], ["Si", 0.6667, 0.1667, 0.4584], ["Si", 0.8333, 0.5, 0.4584], ["Si", 0.0, 0.8333, 0.4584], ["Si", 0.0, 0.3333, 0.4584], ["C", 1.0, 0.5, 0.444], ["C", 0.1667, 0.8333, 0.444], ["C", 0.0, 0.0, 0.444], ["C", 0.1667, 0.3333, 0.444], ["C", 0.3333, 0.6667, 0.444], ["C", 0.3333, 0.1667, 0.444], ["C", 0.5, 0.5, 0.444], ["C", 0.6667, 0.8333, 0.444], ["C", 0.5, 1.0, 0.444], ["C", 0.6667, 0.3333, 0.444], ["C", 0.8333, 0.6667, 0.444], ["C", 0.8333, 0.1667, 0.444], ["Si", 1.0, 0.5, 0.4003], ["Si", 0.1667, 0.8333, 0.4003], ["Si", 0.0, 0.0, 0.4003], ["Si", 0.1667, 0.3333, 0.4003], ["Si", 0.3333, 0.6667, 0.4003], ["Si", 0.3333, 0.1667, 0.4003], ["Si", 0.5, 0.5, 0.4003], ["Si", 0.6667, 0.8333, 0.4003], ["Si", 0.5, 1.0, 0.4003], ["Si", 0.6667, 0.3333, 0.4003], ["Si", 0.8333, 0.6667, 0.4003], ["Si", 0.8333, 0.1667, 0.4003], ["C", 0.1667, 0.6667, 0.3857], ["C", 0.3333, 0.0, 0.3857], ["C", 0.1667, 0.1667, 0.3857], ["C", 0.3333, 0.5, 0.3857], ["C", 0.5, 0.8333, 0.3857], ["C", 0.5, 0.3333, 0.3857], ["C", 0.6667, 0.6667, 0.3857], ["C", 0.8333, 0.0, 0.3857], ["C", 0.6667, 0.1667, 0.3857], ["C", 0.8333, 0.5, 0.3857], ["C", 0.0, 0.8333, 0.3857], ["C", 0.0, 0.3333, 0.3857], ["H", 0.1667, 0.6667, 0.361], ["H", 0.3333, 0.0, 0.361], ["H", 0.1667, 0.1667, 0.361], ["H", 0.3333, 0.5, 0.361], ["H", 0.5, 0.8333, 0.361], ["H", 0.5, 0.3333, 0.361], ["H", 0.6667, 0.6667, 0.361], ["H", 0.8333, 0.0, 0.361], ["H", 0.6667, 0.1667, 0.361], ["H", 0.8333, 0.5, 0.361], ["H", 0.0, 0.8333, 0.361], ["H", 0.0, 0.3333, 0.361], ["Si", 0.9952, 0.4958, 0.9993], ["Si", 0.167, 0.8329, 0.9997], ["Si", 0.9976, 0.0028, 0.0007], ["Si", 0.1678, 0.3383, 0.0009], ["Si", 0.3358, 0.6666, 0.9984], ["Si", 0.3288, 0.1631, 0.0012], ["Si", 0.4965, 0.4936, 0.9986], ["Si", 0.6615, 0.8297, 0.9992], ["Si", 0.5009, 0.9976, 0.9974], ["Si", 0.6636, 0.3328, 0.9999], ["Si", 0.8329, 0.6656, 0.0011], ["Si", 0.8309, 0.1643, 1.0], ["C", 0.165, 0.6635, 0.0128], ["C", 0.3339, 0.9982, 0.014], ["C", 0.1639, 0.1677, 0.0145], ["C", 0.3355, 0.5012, 0.0145], ["C", 0.4977, 0.8325, 0.0143], ["C", 0.4975, 0.3307, 0.0146], ["C", 0.6636, 0.6624, 0.0137], ["C", 0.8299, 0.9976, 0.0145], ["C", 0.6647, 0.1662, 0.0134], ["C", 0.8316, 0.4985, 0.0146], ["C", 0.9999, 0.8351, 0.0141], ["C", 0.9981, 0.3325, 0.0147], ["Si", 0.1667, 0.666, 0.0574], ["Si", 0.3341, 0.9994, 0.0578], ["Si", 0.1659, 0.1669, 0.0583], ["Si", 0.3344, 0.5008, 0.058], ["Si", 0.4994, 0.8333, 0.0576], ["Si", 0.4999, 0.3333, 0.0581], ["Si", 0.6655, 0.6656, 0.0577], ["Si", 0.8325, 0.9996, 0.0581], ["Si", 0.6659, 0.1662, 0.0576], ["Si", 0.833, 0.4994, 0.0582], ["Si", 1.0, 0.8338, 0.0581], ["Si", 0.9996, 0.3333, 0.0581], ["C", 0.1667, 0.5, 0.0726], ["C", 0.3333, 0.8333, 0.0726], ["C", 0.1667, 1.0, 0.0726], ["C", 0.3333, 0.3333, 0.0726], ["C", 0.5, 0.6667, 0.0726], ["C", 0.5, 0.1667, 0.0726], ["C", 0.6667, 0.5, 0.0726], ["C", 0.8333, 0.8333, 0.0726], ["C", 0.6667, 1.0, 0.0726], ["C", 0.8333, 0.3333, 0.0726], ["C", 0.0, 0.6667, 0.0726], ["C", 0.0, 0.1667, 0.0726], ["Si", 0.1667, 0.5, 0.1163], ["Si", 0.3333, 0.8333, 0.1163], ["Si", 0.1667, 1.0, 0.1163], ["Si", 0.3333, 0.3333, 0.1163], ["Si", 0.5, 0.6667, 0.1163], ["Si", 0.5, 0.1667, 0.1163], ["Si", 0.6667, 0.5, 0.1163], ["Si", 0.8333, 0.8333, 0.1163], ["Si", 0.6667, 1.0, 0.1163], ["Si", 0.8333, 0.3333, 0.1163], ["Si", 0.0, 0.6667, 0.1163], ["Si", 0.0, 0.1667, 0.1163], ["C", 0.1667, 0.6667, 0.1309], ["C", 0.3333, 0.0, 0.1309], ["C", 0.1667, 0.1667, 0.1309], ["C", 0.3333, 0.5, 0.1309], ["C", 0.5, 0.8333, 0.1309], ["C", 0.5, 0.3333, 0.1309], ["C", 0.6667, 0.6667, 0.1309], ["C", 0.8333, 0.0, 0.1309], ["C", 0.6667, 0.1667, 0.1309], ["C", 0.8333, 0.5, 0.1309], ["C", 0.0, 0.8333, 0.1309], ["C", 0.0, 0.3333, 0.1309], ["Si", 0.1667, 0.6667, 0.1745], ["Si", 0.3333, 0.0, 0.1745], ["Si", 0.1667, 0.1667, 0.1745], ["Si", 0.3333, 0.5, 0.1745], ["Si", 0.5, 0.8333, 0.1745], ["Si", 0.5, 0.3333, 0.1745], ["Si", 0.6667, 0.6667, 0.1745], ["Si", 0.8333, 0.0, 0.1745], ["Si", 0.6667, 0.1667, 0.1745], ["Si", 0.8333, 0.5, 0.1745], ["Si", 0.0, 0.8333, 0.1745], ["Si", 0.0, 0.3333, 0.1745], ["C", 1.0, 0.5, 0.1889], ["C", 0.1667, 0.8333, 0.1889], ["C", 0.0, 0.0, 0.1889], ["C", 0.1667, 0.3333, 0.1889], ["C", 0.3333, 0.6667, 0.1889], ["C", 0.3333, 0.1667, 0.1889], ["C", 0.5, 0.5, 0.1889], ["C", 0.6667, 0.8333, 0.1889], ["C", 0.5, 1.0, 0.1889], ["C", 0.6667, 0.3333, 0.1889], ["C", 0.8333, 0.6667, 0.1889], ["C", 0.8333, 0.1667, 0.1889], ["Si", 1.0, 0.5, 0.2326], ["Si", 0.1667, 0.8333, 0.2326], ["Si", 0.0, 0.0, 0.2326], ["Si", 0.1667, 0.3333, 0.2326], ["Si", 0.3333, 0.6667, 0.2326], ["Si", 0.3333, 0.1667, 0.2326], ["Si", 0.5, 0.5, 0.2326], ["Si", 0.6667, 0.8333, 0.2326], ["Si", 0.5, 1.0, 0.2326], ["Si", 0.6667, 0.3333, 0.2326], ["Si", 0.8333, 0.6667, 0.2326], ["Si", 0.8333, 0.1667, 0.2326], ["C", 0.1667, 0.6667, 0.2472], ["C", 0.3333, 0.0, 0.2472], ["C", 0.1667, 0.1667, 0.2472], ["C", 0.3333, 0.5, 0.2472], ["C", 0.5, 0.8333, 0.2472], ["C", 0.5, 0.3333, 0.2472], ["C", 0.6667, 0.6667, 0.2472], ["C", 0.8333, 0.0, 0.2472], ["C", 0.6667, 0.1667, 0.2472], ["C", 0.8333, 0.5, 0.2472], ["C", 0.0, 0.8333, 0.2472], ["C", 0.0, 0.3333, 0.2472], ["H", 0.1667, 0.6667, 0.2719], ["H", 0.3333, 0.0, 0.2719], ["H", 0.1667, 0.1667, 0.2719], ["H", 0.3333, 0.5, 0.2719], ["H", 0.5, 0.8333, 0.2719], ["H", 0.5, 0.3333, 0.2719], ["H", 0.6667, 0.6667, 0.2719], ["H", 0.8333, 0.0, 0.2719], ["H", 0.6667, 0.1667, 0.2719], ["H", 0.8333, 0.5, 0.2719], ["H", 0.0, 0.8333, 0.2719], ["H", 0.0, 0.3333, 0.2719], ["O", 0.9716, 0.4761, 0.9609], ["O", 0.4932, 0.1956, 0.8535], ["Hf", 0.8084, 0.8209, 0.9337], ["B", 0.0212, 0.7484, 0.6853], ["O", 0.8339, 0.7793, 0.7342], ["N", 0.4649, 0.6035, 0.791], ["Hf", 0.8697, 0.945, 0.7606], ["Hf", 0.0892, 0.6062, 0.7713], ["Hf", 0.6555, 0.6419, 0.8681], ["B", 0.8978, 0.3476, 0.6866], ["B", 0.4087, 0.4555, 0.7833], ["O", 0.6065, 0.0732, 0.8899], ["Hf", 0.8072, 0.5654, 0.8077], ["O", 0.1406, 0.4893, 0.7973], ["O", 0.4301, 0.522, 0.8528], ["N", 0.6592, 0.8266, 0.9604], ["O", 0.6589, 0.3465, 0.9615], ["O", 0.1688, 0.4725, 0.9078], ["O", 0.1682, 0.835, 0.9622], ["O", 0.3866, 0.3594, 0.9007], ["O", 0.2317, 0.6446, 0.8509], ["Hf", 0.8242, 0.5081, 0.9314], ["O", 0.895, 0.6122, 0.7582], ["O", 0.7283, 0.687, 0.7899], ["B", 0.5665, 0.4003, 0.6882], ["B", 0.3359, 0.7426, 0.7369], ["B", 0.6152, 0.7105, 0.7874], ["O", 0.184, 0.8791, 0.8667], ["O", 0.6218, 0.1343, 0.7819], ["O", 0.6354, 0.4668, 0.8426], ["O", 0.874, 0.4097, 0.7837], ["N", 0.1614, 0.8045, 0.6703], ["O", 0.1726, 0.3601, 0.9631], ["Hf", 0.2166, 0.1282, 0.7757], ["Hf", 0.3589, 0.5237, 0.93], ["Hf", 0.6027, 0.9236, 0.7045], ["O", 0.4671, 0.7385, 0.7283], ["O", 0.3299, 0.8473, 0.7126], ["O", 0.3183, 0.7896, 0.7681], ["Hf", 0.0178, 0.1696, 0.7037], ["O", 0.1685, 0.3434, 0.7255], ["B", 0.9096, 0.7098, 0.7362], ["O", 0.6225, 0.7892, 0.8449], ["O", 0.6665, 0.8503, 0.6704], ["O", 0.6617, 0.8607, 0.7837], ["O", 0.354, 0.0795, 0.9074], ["O", 0.8589, 0.209, 0.6719], ["N", 0.491, 0.4744, 0.6774], ["Hf", 0.564, 0.892, 0.925], ["O", 0.4732, 0.9083, 0.828], ["O", 0.8085, 0.0264, 0.7237], ["O", 0.3353, 0.3308, 0.8015], ["Hf", 0.1897, 0.8689, 0.9182], ["O", 0.0245, 0.9598, 0.7915], ["O", 0.649, 0.3694, 0.9046], ["O", 0.0224, 0.6545, 0.9075], ["O", 0.1677, 0.3433, 0.6702], ["O", 0.7608, 0.1751, 0.8378], ["Hf", 0.4184, 0.0946, 0.707], ["O", 0.8392, 0.6638, 0.9628], ["Hf", 0.3891, 0.3158, 0.8531], ["O", 0.9001, 0.4486, 0.8457], ["O", 0.4789, 0.4686, 0.9599], ["N", 0.3113, 0.6711, 0.6728], ["Hf", 0.3168, 0.5077, 0.703], ["Hf", 0.4064, 0.6752, 0.8307], ["B", 0.0511, 0.1497, 0.8506], ["O", 0.3589, 0.8372, 0.9037], ["O", 0.177, 0.1413, 0.8508], ["O", 0.0375, 0.9384, 0.9153], ["O", 0.0671, 0.0813, 0.7403], ["Hf", 0.4606, 0.2658, 0.931], ["Hf", 0.4079, 0.9822, 0.8676], ["O", 0.511, 0.9939, 0.9598], ["O", 0.0582, 0.2811, 0.8496], ["O", 0.6229, 0.3995, 0.7726], ["O", 0.3375, 0.1506, 0.6713], ["Hf", 0.4163, 0.9937, 0.7859], ["O", 0.4279, 0.4246, 0.752], ["O", 0.6001, 0.101, 0.7227], ["O", 0.0603, 0.172, 0.9177], ["O", 0.8551, 0.7224, 0.8446], ["O", 0.5068, 0.6801, 0.9051], ["N", 0.5619, 0.3389, 0.7195], ["O", 0.9267, 0.0159, 0.8457], ["O", 0.2757, 0.0226, 0.8108], ["Hf", 0.9565, 0.3191, 0.8137], ["O", 0.6508, 0.3608, 0.6695], ["O", 0.8888, 0.695, 0.6706], ["O", 0.8413, 0.1698, 0.9623], ["O", 0.8907, 0.1251, 0.7918], ["O", 0.9705, 0.471, 0.6695], ["B", 0.2663, 0.7692, 0.6846], ["O", 0.9892, 0.0059, 0.9617], ["Hf", 0.7345, 0.9891, 0.8247], ["Hf", 0.0692, 0.5399, 0.8783], ["B", 0.5368, 0.3912, 0.7482], ["O", 0.2106, 0.6022, 0.7331], ["O", 0.8832, 0.3623, 0.9037], ["Hf", 0.9975, 0.3072, 0.9349], ["O", 0.0239, 0.7414, 0.7166], ["O", 0.3482, 0.6621, 0.9605], ["O", 0.8781, 0.3437, 0.7172], ["O", 0.7516, 0.9224, 0.9047], ["O", 0.3185, 0.1614, 0.9639], ["O", 0.7552, 0.6422, 0.9075], ["O", 0.5072, 0.0026, 0.6705], ["B", 0.0471, 0.0549, 0.9312], ["Hf", 0.7127, 0.2878, 0.7493], ["N", 0.3427, 0.0809, 0.751], ["Hf", 0.707, 0.2786, 0.8705], ["Hf", 0.0567, 0.8899, 0.8341], ["O", 0.0111, 0.0328, 0.6713], ["O", 0.0367, 0.7079, 0.8073]]}, "structure_after_r2scan": {"lattice_angstrom": [[9.228, 5.328, 0.0], [-9.228, 5.328, 0.0], [0.0, 0.0, 43.301]], "sites_fractional": [["Si", 0.994, 0.4937, 0.6318], ["Si", 0.1671, 0.83, 0.6308], ["Si", 0.0011, 0.0061, 0.6332], ["Si", 0.1673, 0.3357, 0.6329], ["Si", 0.3299, 0.6657, 0.6334], ["Si", 0.3313, 0.1635, 0.633], ["Si", 0.4982, 0.496, 0.6363], ["Si", 0.665, 0.8342, 0.633], ["Si", 0.4988, 0.9994, 0.6317], ["Si", 0.6618, 0.3392, 0.6315], ["Si", 0.8437, 0.6728, 0.6331], ["Si", 0.8349, 0.1713, 0.6316], ["C", 0.1623, 0.6608, 0.6176], ["C", 0.3328, 0.9987, 0.6176], ["C", 0.1678, 0.1694, 0.6187], ["C", 0.3355, 0.5016, 0.6197], ["C", 0.4983, 0.8323, 0.6179], ["C", 0.4949, 0.3323, 0.6178], ["C", 0.6691, 0.6661, 0.6212], ["C", 0.8322, 0.0022, 0.6188], ["C", 0.6667, 0.1707, 0.6192], ["C", 0.8327, 0.5018, 0.6179], ["C", 0.0037, 0.8401, 0.6181], ["C", 0.001, 0.3331, 0.6173], ["Si", 0.1658, 0.6649, 0.5744], ["Si", 0.3331, 0.9997, 0.5744], ["Si", 0.1671, 0.1673, 0.575], ["Si", 0.3343, 0.5003, 0.5755], ["Si", 0.4993, 0.8327, 0.5748], ["Si", 0.4985, 0.3333, 0.5747], ["Si", 0.6668, 0.6658, 0.5759], ["Si", 0.8332, 0.0005, 0.5749], ["Si", 0.6666, 0.1673, 0.5748], ["Si", 0.8332, 0.5006, 0.5745], ["Si", 0.0007, 0.835, 0.5747], ["Si", 0.0006, 0.3334, 0.5742], ["C", 0.1667, 0.5, 0.5603], ["C", 0.3333, 0.8333, 0.5603], ["C", 0.1667, 1.0, 0.5603], ["C", 0.3333, 0.3333, 0.5603], ["C", 0.5, 0.6667, 0.5603], ["C", 0.5, 0.1667, 0.5603], ["C", 0.6667, 0.5, 0.5603], ["C", 0.8333, 0.8333, 0.5603], ["C", 0.6667, 1.0, 0.5603], ["C", 0.8333, 0.3333, 0.5603], ["C", 0.0, 0.6667, 0.5603], ["C", 0.0, 0.1667, 0.5603], ["Si", 0.1667, 0.5, 0.5166], ["Si", 0.3333, 0.8333, 0.5166], ["Si", 0.1667, 1.0, 0.5166], ["Si", 0.3333, 0.3333, 0.5166], ["Si", 0.5, 0.6667, 0.5166], ["Si", 0.5, 0.1667, 0.5166], ["Si", 0.6667, 0.5, 0.5166], ["Si", 0.8333, 0.8333, 0.5166], ["Si", 0.6667, 1.0, 0.5166], ["Si", 0.8333, 0.3333, 0.5166], ["Si", 0.0, 0.6667, 0.5166], ["Si", 0.0, 0.1667, 0.5166], ["C", 0.1667, 0.6667, 0.502], ["C", 0.3333, 0.0, 0.502], ["C", 0.1667, 0.1667, 0.502], ["C", 0.3333, 0.5, 0.502], ["C", 0.5, 0.8333, 0.502], ["C", 0.5, 0.3333, 0.502], ["C", 0.6667, 0.6667, 0.502], ["C", 0.8333, 0.0, 0.502], ["C", 0.6667, 0.1667, 0.502], ["C", 0.8333, 0.5, 0.502], ["C", 0.0, 0.8333, 0.502], ["C", 0.0, 0.3333, 0.502], ["Si", 0.1667, 0.6667, 0.4584], ["Si", 0.3333, 0.0, 0.4584], ["Si", 0.1667, 0.1667, 0.4584], ["Si", 0.3333, 0.5, 0.4584], ["Si", 0.5, 0.8333, 0.4584], ["Si", 0.5, 0.3333, 0.4584], ["Si", 0.6667, 0.6667, 0.4584], ["Si", 0.8333, 0.0, 0.4584], ["Si", 0.6667, 0.1667, 0.4584], ["Si", 0.8333, 0.5, 0.4584], ["Si", 0.0, 0.8333, 0.4584], ["Si", 0.0, 0.3333, 0.4584], ["C", 1.0, 0.5, 0.444], ["C", 0.1667, 0.8333, 0.444], ["C", 0.0, 0.0, 0.444], ["C", 0.1667, 0.3333, 0.444], ["C", 0.3333, 0.6667, 0.444], ["C", 0.3333, 0.1667, 0.444], ["C", 0.5, 0.5, 0.444], ["C", 0.6667, 0.8333, 0.444], ["C", 0.5, 1.0, 0.444], ["C", 0.6667, 0.3333, 0.444], ["C", 0.8333, 0.6667, 0.444], ["C", 0.8333, 0.1667, 0.444], ["Si", 1.0, 0.5, 0.4003], ["Si", 0.1667, 0.8333, 0.4003], ["Si", 0.0, 0.0, 0.4003], ["Si", 0.1667, 0.3333, 0.4003], ["Si", 0.3333, 0.6667, 0.4003], ["Si", 0.3333, 0.1667, 0.4003], ["Si", 0.5, 0.5, 0.4003], ["Si", 0.6667, 0.8333, 0.4003], ["Si", 0.5, 1.0, 0.4003], ["Si", 0.6667, 0.3333, 0.4003], ["Si", 0.8333, 0.6667, 0.4003], ["Si", 0.8333, 0.1667, 0.4003], ["C", 0.1667, 0.6667, 0.3857], ["C", 0.3333, 0.0, 0.3857], ["C", 0.1667, 0.1667, 0.3857], ["C", 0.3333, 0.5, 0.3857], ["C", 0.5, 0.8333, 0.3857], ["C", 0.5, 0.3333, 0.3857], ["C", 0.6667, 0.6667, 0.3857], ["C", 0.8333, 0.0, 0.3857], ["C", 0.6667, 0.1667, 0.3857], ["C", 0.8333, 0.5, 0.3857], ["C", 0.0, 0.8333, 0.3857], ["C", 0.0, 0.3333, 0.3857], ["H", 0.1667, 0.6667, 0.361], ["H", 0.3333, 0.0, 0.361], ["H", 0.1667, 0.1667, 0.361], ["H", 0.3333, 0.5, 0.361], ["H", 0.5, 0.8333, 0.361], ["H", 0.5, 0.3333, 0.361], ["H", 0.6667, 0.6667, 0.361], ["H", 0.8333, 0.0, 0.361], ["H", 0.6667, 0.1667, 0.361], ["H", 0.8333, 0.5, 0.361], ["H", 0.0, 0.8333, 0.361], ["H", 0.0, 0.3333, 0.361], ["Si", 0.9952, 0.4946, 0.9992], ["Si", 0.1669, 0.8317, 0.9988], ["Si", 0.9985, 0.0006, 0.0016], ["Si", 0.1695, 0.3373, 0.0023], ["Si", 0.3373, 0.6667, 0.9989], ["Si", 0.3298, 0.1637, 0.0017], ["Si", 0.4989, 0.4955, 0.0004], ["Si", 0.6646, 0.8313, 0.9996], ["Si", 0.5001, 0.9968, 0.998], ["Si", 0.6643, 0.3313, 0.9998], ["Si", 0.8332, 0.6623, 0.0011], ["Si", 0.8313, 0.1622, 0.0009], ["C", 0.1655, 0.6631, 0.0125], ["C", 0.3331, 0.9972, 0.0139], ["C", 0.1646, 0.1666, 0.0151], ["C", 0.3361, 0.5016, 0.0154], ["C", 0.4993, 0.8327, 0.0145], ["C", 0.4989, 0.33, 0.015], ["C", 0.6666, 0.6639, 0.0142], ["C", 0.8318, 0.9973, 0.0153], ["C", 0.665, 0.1651, 0.0136], ["C", 0.8317, 0.4965, 0.0146], ["C", 0.0001, 0.8326, 0.0139], ["C", 0.9987, 0.3317, 0.0149], ["Si", 0.1666, 0.6658, 0.0572], ["Si", 0.3337, 0.999, 0.0577], ["Si", 0.1659, 0.1666, 0.0586], ["Si", 0.3342, 0.501, 0.0584], ["Si", 0.4997, 0.8333, 0.0578], ["Si", 0.5002, 0.3328, 0.0583], ["Si", 0.6664, 0.6661, 0.0579], ["Si", 0.8328, 0.9993, 0.0584], ["Si", 0.6658, 0.1661, 0.0577], ["Si", 0.8328, 0.499, 0.0582], ["Si", 0.0001, 0.8332, 0.058], ["Si", 0.9996, 0.3333, 0.0583], ["C", 0.1667, 0.5, 0.0726], ["C", 0.3333, 0.8333, 0.0726], ["C", 0.1667, 1.0, 0.0726], ["C", 0.3333, 0.3333, 0.0726], ["C", 0.5, 0.6667, 0.0726], ["C", 0.5, 0.1667, 0.0726], ["C", 0.6667, 0.5, 0.0726], ["C", 0.8333, 0.8333, 0.0726], ["C", 0.6667, 1.0, 0.0726], ["C", 0.8333, 0.3333, 0.0726], ["C", 0.0, 0.6667, 0.0726], ["C", 0.0, 0.1667, 0.0726], ["Si", 0.1667, 0.5, 0.1163], ["Si", 0.3333, 0.8333, 0.1163], ["Si", 0.1667, 1.0, 0.1163], ["Si", 0.3333, 0.3333, 0.1163], ["Si", 0.5, 0.6667, 0.1163], ["Si", 0.5, 0.1667, 0.1163], ["Si", 0.6667, 0.5, 0.1163], ["Si", 0.8333, 0.8333, 0.1163], ["Si", 0.6667, 1.0, 0.1163], ["Si", 0.8333, 0.3333, 0.1163], ["Si", 0.0, 0.6667, 0.1163], ["Si", 0.0, 0.1667, 0.1163], ["C", 0.1667, 0.6667, 0.1309], ["C", 0.3333, 0.0, 0.1309], ["C", 0.1667, 0.1667, 0.1309], ["C", 0.3333, 0.5, 0.1309], ["C", 0.5, 0.8333, 0.1309], ["C", 0.5, 0.3333, 0.1309], ["C", 0.6667, 0.6667, 0.1309], ["C", 0.8333, 0.0, 0.1309], ["C", 0.6667, 0.1667, 0.1309], ["C", 0.8333, 0.5, 0.1309], ["C", 0.0, 0.8333, 0.1309], ["C", 0.0, 0.3333, 0.1309], ["Si", 0.1667, 0.6667, 0.1745], ["Si", 0.3333, 0.0, 0.1745], ["Si", 0.1667, 0.1667, 0.1745], ["Si", 0.3333, 0.5, 0.1745], ["Si", 0.5, 0.8333, 0.1745], ["Si", 0.5, 0.3333, 0.1745], ["Si", 0.6667, 0.6667, 0.1745], ["Si", 0.8333, 0.0, 0.1745], ["Si", 0.6667, 0.1667, 0.1745], ["Si", 0.8333, 0.5, 0.1745], ["Si", 0.0, 0.8333, 0.1745], ["Si", 0.0, 0.3333, 0.1745], ["C", 1.0, 0.5, 0.1889], ["C", 0.1667, 0.8333, 0.1889], ["C", 0.0, 0.0, 0.1889], ["C", 0.1667, 0.3333, 0.1889], ["C", 0.3333, 0.6667, 0.1889], ["C", 0.3333, 0.1667, 0.1889], ["C", 0.5, 0.5, 0.1889], ["C", 0.6667, 0.8333, 0.1889], ["C", 0.5, 1.0, 0.1889], ["C", 0.6667, 0.3333, 0.1889], ["C", 0.8333, 0.6667, 0.1889], ["C", 0.8333, 0.1667, 0.1889], ["Si", 1.0, 0.5, 0.2326], ["Si", 0.1667, 0.8333, 0.2326], ["Si", 0.0, 0.0, 0.2326], ["Si", 0.1667, 0.3333, 0.2326], ["Si", 0.3333, 0.6667, 0.2326], ["Si", 0.3333, 0.1667, 0.2326], ["Si", 0.5, 0.5, 0.2326], ["Si", 0.6667, 0.8333, 0.2326], ["Si", 0.5, 1.0, 0.2326], ["Si", 0.6667, 0.3333, 0.2326], ["Si", 0.8333, 0.6667, 0.2326], ["Si", 0.8333, 0.1667, 0.2326], ["C", 0.1667, 0.6667, 0.2472], ["C", 0.3333, 0.0, 0.2472], ["C", 0.1667, 0.1667, 0.2472], ["C", 0.3333, 0.5, 0.2472], ["C", 0.5, 0.8333, 0.2472], ["C", 0.5, 0.3333, 0.2472], ["C", 0.6667, 0.6667, 0.2472], ["C", 0.8333, 0.0, 0.2472], ["C", 0.6667, 0.1667, 0.2472], ["C", 0.8333, 0.5, 0.2472], ["C", 0.0, 0.8333, 0.2472], ["C", 0.0, 0.3333, 0.2472], ["H", 0.1667, 0.6667, 0.2719], ["H", 0.3333, 0.0, 0.2719], ["H", 0.1667, 0.1667, 0.2719], ["H", 0.3333, 0.5, 0.2719], ["H", 0.5, 0.8333, 0.2719], ["H", 0.5, 0.3333, 0.2719], ["H", 0.6667, 0.6667, 0.2719], ["H", 0.8333, 0.0, 0.2719], ["H", 0.6667, 0.1667, 0.2719], ["H", 0.8333, 0.5, 0.2719], ["H", 0.0, 0.8333, 0.2719], ["H", 0.0, 0.3333, 0.2719], ["O", 0.9698, 0.4709, 0.961], ["O", 0.513, 0.1831, 0.8527], ["Hf", 0.812, 0.8087, 0.9361], ["B", 0.0243, 0.7412, 0.6847], ["O", 0.8028, 0.726, 0.7268], ["N", 0.4515, 0.5972, 0.7908], ["Hf", 0.8319, 0.8875, 0.7535], ["Hf", 0.0726, 0.5914, 0.7673], ["Hf", 0.6604, 0.7026, 0.8734], ["B", 0.8955, 0.3366, 0.6864], ["B", 0.3857, 0.4574, 0.7765], ["O", 0.5987, 0.0433, 0.8928], ["Hf", 0.7687, 0.5286, 0.8008], ["O", 0.1204, 0.4834, 0.7946], ["O", 0.4631, 0.5468, 0.8549], ["N", 0.6675, 0.8332, 0.9607], ["O", 0.6591, 0.3394, 0.9609], ["O", 0.1685, 0.4576, 0.9101], ["O", 0.1655, 0.8307, 0.9612], ["O", 0.4067, 0.3661, 0.9072], ["O", 0.2308, 0.6303, 0.8523], ["Hf", 0.8196, 0.4967, 0.9283], ["O", 0.8609, 0.5545, 0.7499], ["O", 0.7113, 0.6684, 0.7829], ["B", 0.5596, 0.3921, 0.6871], ["B", 0.3295, 0.7315, 0.7376], ["B", 0.6013, 0.6992, 0.7861], ["O", 0.1745, 0.8779, 0.865], ["O", 0.5894, 0.1302, 0.7804], ["O", 0.6555, 0.4772, 0.8388], ["O", 0.8428, 0.3832, 0.7855], ["N", 0.1649, 0.8037, 0.6704], ["O", 0.1771, 0.3586, 0.9645], ["Hf", 0.1749, 0.1181, 0.7699], ["Hf", 0.3576, 0.5104, 0.9328], ["Hf", 0.578, 0.909, 0.7028], ["O", 0.4688, 0.7434, 0.7324], ["O", 0.3257, 0.8371, 0.7128], ["O", 0.2908, 0.7782, 0.7668], ["Hf", 0.9945, 0.1497, 0.7035], ["O", 0.1705, 0.3001, 0.7267], ["B", 0.8843, 0.6639, 0.7301], ["O", 0.6075, 0.8262, 0.8454], ["O", 0.6596, 0.8445, 0.6701], ["O", 0.6624, 0.8517, 0.7858], ["O", 0.3465, 0.0672, 0.9069], ["O", 0.8514, 0.1992, 0.671], ["N", 0.4853, 0.4677, 0.6767], ["Hf", 0.5486, 0.878, 0.9267], ["O", 0.4061, 0.8872, 0.8255], ["O", 0.782, 0.0009, 0.7225], ["O", 0.2862, 0.3255, 0.7867], ["Hf", 0.1725, 0.8434, 0.9161], ["O", 0.9725, 0.9341, 0.7898], ["O", 0.6439, 0.3503, 0.9006], ["O", 0.0161, 0.6295, 0.9046], ["O", 0.159, 0.3407, 0.6711], ["O", 0.7809, 0.1323, 0.8409], ["Hf", 0.4008, 0.0848, 0.7063], ["O", 0.8376, 0.6535, 0.9625], ["Hf", 0.4611, 0.3532, 0.8623], ["O", 0.89, 0.4133, 0.8473], ["O", 0.4881, 0.4791, 0.9627], ["N", 0.3187, 0.67, 0.6733], ["Hf", 0.3096, 0.4813, 0.7042], ["Hf", 0.407, 0.6838, 0.8297], ["B", 0.1191, 0.2079, 0.8499], ["O", 0.3462, 0.8243, 0.9043], ["O", 0.2586, 0.2398, 0.8518], ["O", 0.0319, 0.9277, 0.9161], ["O", 0.0271, 0.0281, 0.735], ["Hf", 0.4649, 0.2424, 0.9319], ["Hf", 0.3985, 0.9714, 0.8676], ["O", 0.5054, 0.9931, 0.9602], ["O", 0.0777, 0.3129, 0.8506], ["O", 0.5935, 0.3834, 0.7712], ["O", 0.3303, 0.1492, 0.6705], ["Hf", 0.3864, 0.9883, 0.7849], ["O", 0.442, 0.4595, 0.7451], ["O", 0.5856, 0.0928, 0.7215], ["O", 0.0555, 0.1622, 0.9193], ["O", 0.8367, 0.7926, 0.8433], ["O", 0.493, 0.6758, 0.9073], ["N", 0.551, 0.3306, 0.718], ["O", 0.0172, 0.0646, 0.8438], ["O", 0.2358, 0.0229, 0.8065], ["Hf", 0.9469, 0.3056, 0.8126], ["O", 0.6495, 0.3582, 0.669], ["O", 0.8927, 0.6896, 0.67], ["O", 0.8392, 0.161, 0.9634], ["O", 0.9049, 0.1304, 0.7891], ["O", 0.9644, 0.4624, 0.67], ["B", 0.268, 0.7635, 0.6843], ["O", 0.9904, 0.9975, 0.9627], ["Hf", 0.807, 0.972, 0.8238], ["Hf", 0.0683, 0.5008, 0.8763], ["B", 0.5251, 0.3926, 0.7448], ["O", 0.2122, 0.5839, 0.7326], ["O", 0.8757, 0.3383, 0.9058], ["Hf", 0.9976, 0.3016, 0.9373], ["O", 0.0198, 0.7208, 0.7162], ["O", 0.3553, 0.6664, 0.961], ["O", 0.8818, 0.323, 0.7175], ["O", 0.743, 0.8826, 0.9017], ["O", 0.32, 0.1638, 0.9644], ["O", 0.7497, 0.6317, 0.9074], ["O", 0.4926, 0.9954, 0.6695], ["B", 0.0458, 0.0458, 0.9321], ["Hf", 0.6974, 0.2764, 0.7476], ["N", 0.3128, 0.0718, 0.7482], ["Hf", 0.7149, 0.2376, 0.871], ["Hf", 0.0487, 0.8739, 0.8296], ["O", 0.0016, 0.0262, 0.6706], ["O", 0.9968, 0.6845, 0.8035]]}, "definitions": "The barrier for holes is the channel's valence edge less the insulator's, and that for electrons is the insulator's conduction edge less the channel's. By our own rule, the glass's valence edge passes over one filled level for every 20 anions, which in oxides usually puts it 0.2 to 0.7 eV under the highest, and with nitrogen can put it further. Its conduction edge passes over up to as many empty levels that are spread over fewer than ten atoms.", "run_times": ["r²SCAN and HSE06 on the channel's crystal (8 atoms): 8 s on 16 vCPUs (Intel Xeon).", "melt, quench and vibrations of the glass with PET-MAD, 6 runs (110 atoms): 1,158 to 2,225 s each on 4 vCPUs (AMD EPYC, Intel Xeon).", "r²SCAN relaxation of the glass in the DFT code, 6 runs (110 atoms): 190 to 702 s each on 16 vCPUs (AMD EPYC, Intel Xeon).", "levels of the glass in the DFT code, once with HSE06 and twice with dielectric-dependent PBE0, 6 runs (110 atoms): 440 to 835 s each on 16 vCPUs (AMD EPYC, Intel Xeon).", "melt and quench of the insulator on the channel with PET-MAD, 10 runs (282 atoms): 1,174 to 3,328 s each on 16 vCPUs (AMD EPYC).", "r²SCAN relaxation of the stack in the DFT code, 10 runs (378 atoms): 289 to 834 s each on 16 vCPUs (AMD EPYC, Intel Xeon)."]}